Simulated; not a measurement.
{"formula": "La3O3(PO4)", "space_group": "C2/m", "property": "electric field gradients and quadrupole couplings", "method": {"name": "r²SCAN", "program": "dft", "known_error": "In our tests on 74 crystals, 83 quadrupole couplings of various elements lay typically 10% from the measured ones, and within 25% four times in five, though small ones can be far off."}, "notes": ["The gradients are for atoms at rest. Vzz is the tensor's principal value of largest size. A coupling is the size of eQVzz/h, for the isotope's tabulated quadrupole moment Q (Stone, IAEA, INDC(NDS)-0833, 2021). A site's number counts its element's sites in the structure's order.", "The remaining notes are on the crystal's structure and ground state.", "The gap in r²SCAN is typically 20 to 30% too narrow, by our tests."], "caution": "Some of these results are doubtful; see the notes after them.", "structure": {"cell": {"a": 13.199, "b": 13.64, "c": 12.447, "beta": 108.94}, "sites": [["La", "4g", 0, 0.1826, 0], ["La", "8j", 0.0026, 0.1702, 0.3121], ["La", "8j", 0.1529, 0.33, 0.554], ["La", "8j", 0.1762, 0.3454, 0.2263], ["La", "8j", 0.181, 0.3452, 0.8915], ["P", "4i", 0.1655, 0, 0.2598], ["P", "4i", 0.1688, 0, 0.8813], ["P", "4i", 0.4946, 0, 0.6812], ["O", "4h", 0, 0.2178, 0.5], ["O", "4i", 0.0746, 0, 0.3148], ["O", "4i", 0.1828, 0, 0.7621], ["O", "4i", 0.2726, 0, 0.3602], ["O", "4i", 0.2819, 0, 0.9722], ["O", "4i", 0.384, 0, 0.7015], ["O", "4i", 0.4153, 0, 0.203], ["O", "8j", 0.0005, 0.4065, 0.615], ["O", "8j", 0.0007, 0.2805, 0.1631], ["O", "8j", 0.1088, 0.0932, 0.8952], ["O", "8j", 0.1556, 0.0934, 0.1874], ["O", "8j", 0.164, 0.2458, 0.7234], ["O", "8j", 0.1685, 0.27, 0.0554], ["O", "8j", 0.1719, 0.2516, 0.3871]], "relaxed_in": "r²SCAN", "starting_structure": "a calculated one from the Materials Project"}, "values": {"sites": {"La1": {"Vzz_1e21_V_per_m2": -17.4, "asymmetry": 0.65, "Vzz_axis": "at 53° to its shortest bond (to O)", "isotope": "139La", "quadrupole_coupling_size_MHz": 86.8, "highest_NQR_line_MHz": 17.8}, "La2": {"Vzz_1e21_V_per_m2": 11.0, "asymmetry": 0.66, "Vzz_axis": "at 80° to its shortest bond (to O)", "isotope": "139La", "quadrupole_coupling_size_MHz": 54.9, "highest_NQR_line_MHz": 11.2}, "La3": {"Vzz_1e21_V_per_m2": 12.6, "asymmetry": 0.14, "Vzz_axis": "at 43° to its shortest bond (to O)", "isotope": "139La", "quadrupole_coupling_size_MHz": 62.7, "highest_NQR_line_MHz": 13.4}, "La4": {"Vzz_1e21_V_per_m2": -14.6, "asymmetry": 0.79, "Vzz_axis": "at 43° to its shortest bond (to O)", "isotope": "139La", "quadrupole_coupling_size_MHz": 72.6, "highest_NQR_line_MHz": 14.5}, "La5": {"Vzz_1e21_V_per_m2": 7.54, "asymmetry": 0.38, "Vzz_axis": "at 75° to its shortest bond (to O)", "isotope": "139La", "quadrupole_coupling_size_MHz": 37.5, "highest_NQR_line_MHz": 7.92}, "P1": {"Vzz_1e21_V_per_m2": 1.43, "asymmetry": 0.32}, "P2": {"Vzz_1e21_V_per_m2": 0.53, "asymmetry": 0.66}, "P3": {"Vzz_1e21_V_per_m2": 1.23, "asymmetry": 0.61}, "O1": {"Vzz_1e21_V_per_m2": -0.66, "asymmetry": 0.95, "isotope": "17O", "quadrupole_coupling_size_MHz": 0.409, "highest_NQR_line_MHz": 0.109}, "O2": {"Vzz_1e21_V_per_m2": 8.15, "asymmetry": 0.28, "isotope": "17O", "quadrupole_coupling_size_MHz": 5.05, "highest_NQR_line_MHz": 1.49}, "O3": {"Vzz_1e21_V_per_m2": 7.36, "asymmetry": 0.08, "isotope": "17O", "quadrupole_coupling_size_MHz": 4.56, "highest_NQR_line_MHz": 1.37}, "O4": {"Vzz_1e21_V_per_m2": 8.42, "asymmetry": 0.28, "isotope": "17O", "quadrupole_coupling_size_MHz": 5.21, "highest_NQR_line_MHz": 1.54}, "O5": {"Vzz_1e21_V_per_m2": 7.18, "asymmetry": 0.06, "isotope": "17O", "quadrupole_coupling_size_MHz": 4.44, "highest_NQR_line_MHz": 1.33}, "O6": {"Vzz_1e21_V_per_m2": 7.86, "asymmetry": 0.12, "isotope": "17O", "quadrupole_coupling_size_MHz": 4.87, "highest_NQR_line_MHz": 1.46}, "O7": {"Vzz_1e21_V_per_m2": 8.21, "asymmetry": 0.09, "isotope": "17O", "quadrupole_coupling_size_MHz": 5.08, "highest_NQR_line_MHz": 1.52}, "O8": {"Vzz_1e21_V_per_m2": 8.36, "asymmetry": 0.19, "isotope": "17O", "quadrupole_coupling_size_MHz": 5.18, "highest_NQR_line_MHz": 1.54}, "O9": {"Vzz_1e21_V_per_m2": -0.97, "asymmetry": 0.75, "isotope": "17O", "quadrupole_coupling_size_MHz": 0.598, "highest_NQR_line_MHz": 0.165}, "O10": {"Vzz_1e21_V_per_m2": 7.77, "asymmetry": 0.18, "isotope": "17O", "quadrupole_coupling_size_MHz": 4.81, "highest_NQR_line_MHz": 1.43}, "O11": {"Vzz_1e21_V_per_m2": 7.85, "asymmetry": 0.21, "isotope": "17O", "quadrupole_coupling_size_MHz": 4.86, "highest_NQR_line_MHz": 1.44}, "O12": {"Vzz_1e21_V_per_m2": 0.88, "asymmetry": 0.81, "isotope": "17O", "quadrupole_coupling_size_MHz": 0.548, "highest_NQR_line_MHz": 0.149}, "O13": {"Vzz_1e21_V_per_m2": -0.76, "asymmetry": 0.64, "isotope": "17O", "quadrupole_coupling_size_MHz": 0.471, "highest_NQR_line_MHz": 0.132}, "O14": {"Vzz_1e21_V_per_m2": 1.14, "asymmetry": 0.1, "isotope": "17O", "quadrupole_coupling_size_MHz": 0.707, "highest_NQR_line_MHz": 0.211}}}, "ground_state": {"method": "r²SCAN", "program": "dft", "energy_above_hull_meV_per_atom": 0, "magnetic_order": "none"}, "notes_on_the_results": {"notes": ["Where the asymmetry is near 1, Vzz's sign and axis say little.", "The remaining notes are on the crystal's structure and ground state.", "The crystal's relaxation began in space group Cm with 66 atoms in the primitive cell, and ended within 0.03 Å of the higher symmetry of space group C2/m."]}, "run_times": {"this_property": ["r²SCAN single point with electric field gradients (66 atoms, 45 k-points): 82 s on 16 vCPUs (Intel Xeon)."]}}